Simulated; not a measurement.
{"formula": "MnTcO4Cl", "space_group": "C2/m", "property": "refractive index and optical absorption", "method": {"name": "r²SCAN+U by independent particles, moved to HSE06's gap, without excitons, local fields, phonons or spin–orbit coupling", "program": "dft", "known_error": "We have no test on magnets, and in our tests on 54 other crystals with direct gaps over 1.2 eV, it missed the refractive index measured below the gap by 3% on average."}, "notes": ["In a magnet one shift for all transitions is crude, and those within an ion's own shell, which colour many such crystals, are missing.", "The onsets share the error of HSE06's gap. In our tests on 44 magnetic insulators of 3d metals, HSE06 missed the measured gap, mostly an edge of absorption, by 0.7 eV on average, and was usually too wide.", "The remaining notes are on the crystal's structure and ground state.", "In our tests on oxides of divalent Mn or Ni, the gap in r²SCAN with a U was mostly too narrow, by up to 1.8 eV.", "r²SCAN+U can choose the wrong magnetic order, or give one to a crystal that really has none."], "values": {"refractive_index_at_long_wavelengths": 2.04, "electronic_permittivity": 4.16, "refractive_index_at_589_nm": 2.19, "refractive_index_at_589_nm_by_polarisation": {"nearly perpendicular to the ac plane": 2.17, "at 29° from a": 2.18, "at 59° from c": 2.23}, "birefringence_at_long_wavelengths": 0.025, "birefringence_at_589_nm": 0.065, "abbe_number": null, "onset_of_direct_absorption_at_1_per_μm_eV": 2.42, "onset_above_band_gap_eV": 0.06, "onset_of_direct_absorption_at_10_per_μm_eV": 2.58, "direct_absorption_at_589_nm_per_μm": 0, "efficiency_of_an_ideal_solar_cell_0.5_μm_thick_by_direct_absorption_percent": 12.6}, "structure": {"cell": {"a": 9.04, "b": 7.058, "c": 9.41, "beta": 120.01}, "sites": [["Mn", "4i", 0.1633, 0, 0.2033], ["Tc", "4i", 0.3623, 0, 0.6657], ["O", "4i", 0.2105, 0, 0.4607], ["O", "4i", 0.4389, 0, 0.3163], ["O", "8j", 0.1631, 0.3025, 0.243], ["Cl", "4i", 0.1482, 0, 0.9361]], "relaxed_in": "r²SCAN+U (U = 1.7 eV on Mn)", "starting_structure": "a calculated one from the Alexandria database"}, "ground_state": {"method": "r²SCAN+U", "program": "dft", "energy_above_hull_meV_per_atom": 9, "magnetic_order": "antiferromagnetic"}, "notes_on_the_results": {"notes": ["Every transition is moved up by 0.74 eV, which makes the least direct gap 2.42 eV, as in HSE06. The band gap in HSE06 is 2.36 eV, and without phonons nothing is absorbed between the two.", "The transition across r²SCAN+U's least direct gap is weak: its Kane energy 2|p|²/m is 0.05 eV, as a mean over polarisations. The first transition at that point whose mean Kane energy is 1 eV or more lies 2.38 eV higher.", "Some polarisation reaches 1 per μm at 2.42 eV, and at 2.55 eV all of them do, a spread of 0.13 eV. The first polarisation lies at 53° from a and the last at 8° from b, 87° apart.", "Up to 9 eV, the mean ε₂, smoothed by 0.1 eV, has 5 peaks, of which the lowest in energy and the most prominent are 1.5 at 2.7 eV, 1.4 at 3.4 eV, 7.2 at 5.1 eV and 3.4 at 7.3 eV.", "The mean index rises by 0.3174 from 656 to 486 nm, for an Abbe number of 3.8, which doesn't count, since the crystal absorbs at or near those wavelengths.", "Sunlight (AM1.5G) offers 8.0 mA/cm² above the band gap of 2.36 eV, of which a film 500 nm thick on a mirror, with no reflection at its front, absorbs 6.7 by direct transitions. With only the radiative loss of a perfect absorber with that gap, a film's efficiency would be 12.6%."]}, "run_times": {"this_property": ["HSE06 single point with band energies (28 atoms, 18 k-points, bands at 9 k-points, spin-polarised): 87 s on 32 vCPUs (Intel Xeon).", "r²SCAN+U single point with independent-particle optics (28 atoms, 96 k-points, 264 bands, k·p interpolation between the k-points, spin-polarised): 4.2 min on 16 vCPUs (Intel Xeon).", "r²SCAN+U single point with independent-particle optics (28 atoms, 96 k-points, 1 k-point for the optics, 84 empty bands, spin-polarised): 2.5 min on 16 vCPUs (Intel Xeon).", "Together these used 2.6 vCPU-hours."]}}